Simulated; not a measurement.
{"formula": "Ca2Ni4GaSi3", "space_group": "P-4m2", "property": "relaxed structure and formation energy", "method": {"name": "r²SCAN", "program": "dft", "known_error": "On alloys and other crystals with few anions or none in our tests, it missed measured formation enthalpies by 0.05 eV per atom and volumes by 1.5% on average. Its competing phases and elements may have used any of our builds. Put on one zero, their energies agreed within 0.13 meV per atom in nine of ten, but about one magnetic run in fifty ended in another state."}, "notes": ["A learned potential took the relaxation's first steps, and DFT finished it. No distortion of lower symmetry was looked for, except any that an order of spins or orbitals brings, so the crystal may be unstable against one.", "The hull is built from a list of measured and predicted phases of these elements, in the same method. Most of those were relaxed by a learned potential and then loosely by DFT, which in a few left the potential's cell as it was.", "In our tests the cohesive energies of 22 transition metals missed by 0.4 eV per atom on average, and a compound carries its elements' errors in proportion.", "The states at the Fermi level are averaged over about 0.1 eV.", "A label such as Ni1 counts that element's sites, in the structure's order.", "Our list of phases has no other structure of this formula, so none was compared."], "structure": {"cell": {"a": 4.002, "c": 9.536}, "sites": [["Ca", "2g", 0, 0.5, 0.2473], ["Ni", "1a", 0, 0, 0], ["Ni", "1b", 0.5, 0.5, 0], ["Ni", "2g", 0, 0.5, 0.6348], ["Ga", "1c", 0.5, 0.5, 0.5], ["Si", "1d", 0, 0, 0.5], ["Si", "2g", 0, 0.5, 0.8785]], "relaxed_in": "r²SCAN", "before_relaxation": {"source": "a calculated one from the Alexandria database", "space_group": "P-4m2", "cell": {"a": 4.073, "c": 9.442}, "sites": [["Ca", "2g", 0, 0.5, 0.2461], ["Ni", "1a", 0, 0, 0], ["Ni", "1b", 0.5, 0.5, 0], ["Ni", "2g", 0, 0.5, 0.6347], ["Ga", "1c", 0.5, 0.5, 0.5], ["Si", "1d", 0, 0, 0.5], ["Si", "2g", 0, 0.5, 0.8806]]}}, "values": {"formation_energy_eV_per_atom": -0.592, "energy_above_hull_meV_per_atom": 30, "cohesive_energy_eV_per_atom": 4.55, "band_gap_eV": 0.0, "states_at_fermi_level_per_eV_per_atom": 0.57, "unenhanced_sommerfeld_coefficient_mJ_per_K2_per_mol_of_atoms": 1.35, "density_g_per_cm3": 5.1, "volume_Å3_per_atom": 15.27, "magnetic_order": "none", "dimensions_of_bonding": 3, "is_polar": false, "nearest_neighbours_Å": {"Ni–Si": 2.31, "Ni–Ga": 2.38, "Ca–Ni": 3.04}, "neighbours": {"Ca": "8 Ni (4 at 3.04 and 4 at 3.09 Å), 6 Si (4 at 3.07 and 2 at 3.13 Å) and 2 Ga at 3.13 Å [1 more Si at 3.52 Å]", "Ni1 and Ni2": "4 Si at 2.31 Å, 4 Ni at 2.83 Å and 4 Ca at 3.09 Å", "Ni3": "3 Si (1 at 2.32 and 2 at 2.38 Å), 2 Ga at 2.38 Å and 4 Ca at 3.04 Å", "Ga": "4 Ni at 2.38 Å, 4 Si at 2.83 Å and 4 Ca at 3.13 Å [distorted cuboctahedron]", "Si1": "4 Ni at 2.38 Å, 4 Ga at 2.83 Å and 4 Ca at 3.13 Å [distorted cuboctahedron]", "Si2": "5 Ni (4 at 2.31 and 1 at 2.32 Å) and 4 Ca at 3.07 Å [1 more Ca at 3.52 Å]"}, "shortest_distances_of_other_pairs_Å": {"Si–Si": 3.66}, "lowest_mixture_of_other_formulas": [{"formula": "CaNi3Si2", "space_group": "Imma", "share_of_atoms": 0.6, "formation_energy_eV_per_atom": -0.614, "structure_is_from": "our own calculations"}, {"formula": "CaNi2Si2", "space_group": "I4/mmm", "share_of_atoms": 0.25, "formation_energy_eV_per_atom": -0.653, "structure_is_from": "the Materials Project"}, {"formula": "CaGa2", "space_group": "P6_3/mmc", "share_of_atoms": 0.15, "formation_energy_eV_per_atom": -0.601, "structure_is_from": "the Materials Project"}], "energy_above_that_mixture_meV_per_atom": 30}, "notes_on_the_results": {"notes": ["The formation energy is relative to fcc Ca, ferromagnetic fcc Ni, α-Ga and diamond Si.", "No lower state came from starting with parallel or opposed spins."]}, "run_times": {"relaxation_and_ground_state": ["The learned potential PET-OMat, first guess at the structure, which DFT may not use (10 atoms): 10 s on 4 vCPUs (AMD EPYC).", "r²SCAN single point, 9 runs: from 12 s (10 atoms, 64 k-points, spin-polarised) to 63 s (20 atoms, 100 k-points, spin-polarised, light settings) on 4 vCPUs (AMD EPYC), summing to 3.6 min.", "r²SCAN single point, 2 runs (20 atoms, spin-polarised, light settings): 20 s (100 k-points) and 26 s (128 k-points) on 16 vCPUs (AMD EPYC).", "r²SCAN relaxation (10 atoms, 256 k-points, 6 steps): 27 s on 4 vCPUs (AMD EPYC).", "r²SCAN relaxation (10 atoms, 588 k-points, 4 steps): 18 s on 16 vCPUs (AMD EPYC).", "r²SCAN single point with band energies (10 atoms, 294 k-points, bands at 148 k-points): 14 s on 16 vCPUs (AMD EPYC).", "Together these used 38 vCPU-minutes."]}}